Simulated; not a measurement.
{"formula": "Sc6TeSe5", "space_group": "C2/m", "property": "band gap", "method": {"name": "HSE06, without phonons or spin–orbit coupling", "program": "dft", "known_error": "In our tests HSE06 closed several narrow gaps, of up to 0.3 eV, and an optical one of 0.75 eV. A zero can also be false where the real crystal has a lower symmetry."}, "notes": ["The calculation keeps the crystal's symmetry, so it could miss a gap that needs orbitals or charges to order, or atoms to pair."], "structure": {"cell": {"a": 6.782, "b": 11.763, "c": 6.777, "beta": 109.58}, "sites": [["Sc", "4i", 0.2629, 0, 0.7359], ["Sc", "8j", 0.2328, 0.3257, 0.7257], ["Te", "2a", 0, 0, 0], ["Se", "2d", 0, 0.5, 0.5], ["Se", "4g", 0, 0.3313, 0], ["Se", "4h", 0, 0.1589, 0.5]], "relaxed_in": "r²SCAN", "starting_structure": "a calculated one from the Alexandria database"}, "values": {"band_gap_eV": 0.0, "band_gap_with_spin_orbit_eV": null}, "ground_state": {"method": "r²SCAN", "program": "dft", "energy_above_hull_meV_per_atom": 56, "band_gap_eV": 0.0, "band_gap_with_spin_orbit_eV": 0.0, "magnetic_order": "none"}, "notes_on_the_results": {"notes": ["HSE06 with spin–orbit coupling wasn't run, since so plain a metal would have no gap with it either."]}, "run_times": {"this_property": ["HSE06 single point with band energies (12 atoms, 4×4×4 k-mesh, bands at 8 k-points): 4.0 min on 16 vCPUs (AMD EPYC)."]}}